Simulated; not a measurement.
{"formula": "Cu2ZnSiTe3S", "space_group": "Cm", "property": "point defect", "of": {"defect": "Zn vacancy"}, "method": {"name": "r²SCAN supercell at one k-point, searched from several starting structures in PBEsol, corrected for its size, and set against HSE06's band edges", "program": "VASP 6.6.1, with our DFT code for the band edges and the permittivity, and pydefect 0.10.1 for the correction", "known_error": "This sort of defect wasn't checked systematically, but donors' levels deeper than 0.1 eV were 0.4 eV from measured ones on average, and anion vacancies' 0.6 eV; formation energies were 0.5 eV off for Schottky and Frenkel pairs, nearly all in halides, and a like calculation of neutral oxygen vacancies was 0.8 eV off."}, "notes": ["Charges from +2 to −2 were calculated, in a supercell of 48 atoms whose images lie 10.8 Å apart. There, at one mean-value k-point, away from Γ, VASP relaxed 24 defect structures with PBEsol, and then, with r²SCAN, the best at each charge that the defect held. A relaxation stops, often at its first step in the second functional, once it is predicted to gain under 4 meV more in the first or 8 meV in the second, and that gain is counted. One that runs out of steps may have up to 50 meV left. The size correction (after Kumagai and Oba) uses a static permittivity of 11.8 to 12.3 by axis.", "At a charge of 0 or above, the vacancy's holes can bond the anions around it in many ways. So further starting structures brought those anions together, or moved one towards the empty site. The most promising new structures, if any, were also relaxed in r²SCAN, and count where it finds them clearly lower. A still lower one isn't ruled out.", "The remaining notes are on the crystal's structure and ground state.", "r²SCAN puts Cu's and Ag's filled d levels too high, so such a compound's gap is typically 0.6 to 1.1 eV too narrow, and can close."], "caution": "Some of these results are doubtful; see the notes after them.", "structure": {"cell": {"a": 8.15, "b": 8.236, "c": 7.008, "beta": 124.71}, "sites": [["Cu", "4b", 0, 0.2234, 0], ["Zn", "2a", 0.4683, 0, 0.4627], ["Si", "2a", 0.0046, 0, 0.4626], ["Te", "2a", 0.6222, 0, 0.2084], ["Te", "4b", 0.12, 0.2422, 0.7334], ["S", "2a", 0.1074, 0, 0.2331]], "relaxed_in": "r²SCAN", "starting_structure": "a calculated one from the Open Quantum Materials Database"}, "values": {"host_band_gap_eV": 1.11, "stable_charges": [0, -1, -2], "further_charges_may_be_stable": true, "transition_levels": [{"charges": "0/-1", "above_valence_band_eV": null, "below_conduction_band_eV": null}, {"charges": "-1/-2", "above_valence_band_eV": 0.15, "below_conduction_band_eV": 0.95}], "formation_energy_with_fermi_level_at_valence_band_top_eV": {"0": null, "-1": 1.24, "-2": 1.39}, "formation_energy_with_fermi_level_in_mid_gap_eV": 0.28, "growth_for_these_energies": {"favours_the_defect": "most", "chemical_potentials_from_elements_at_0_K_eV": {"Zn": -0.95}, "in_equilibrium_with": ["the phases into which the crystal would decompose, in its place", "solid Cu₄Si from our own calculations", "solid SiS₂ from the Materials Project", "solid ZnTe from the Materials Project", "solid Cu₃SiTe₄ from Alexandria", "solid Cu₂ZnSiS₄ from the Materials Project"]}, "unpaired_electrons": {"-1": 1, "-2": 0}}, "ground_state": {"method": "r²SCAN", "program": "our DFT code", "energy_above_hull_meV_per_atom": 48, "magnetic_order": "none"}, "notes_on_the_results": {"notes": ["Aligned by the mean electrostatic potential, HSE06's valence-band top lies 0.45 eV below r²SCAN's, and its conduction-band bottom 0.09 eV above r²SCAN's, whose gap is 0.56 eV with the supercell's settings. These values leave out spin–orbit coupling, which narrows the ground state's gap by 0.06 eV. Unless it is said below, a deep level stays put while those edges move, so its depth changes by that edge's shift.", "The level (0/−1) isn't given: a further hole may well be held like the one before it, but this method can't show how deeply. It isn't known whether the defect can turn positive. At a charge of −1 the hole has a wide orbital made of the band's own states, so that hole's energy is counted from the valence-band top, and moves with it from r²SCAN to HSE06.", "At a charge of −2, its nearest S (at first 2.42 Å away) moves about 0.05 Å outwards, and its 3 nearest Te (at first 2.64 to 2.70 Å away) move about 0.15 Å inwards. At a charge of −1, with one unpaired electron and 42% of the atoms' spin on three Te and four Cu, its nearest S (at first 2.42 Å away) moves about 0.05 Å outwards, and its 3 nearest Te (at first 2.64 to 2.70 Å away) move about 0.15 Å inwards.", "These energies put the crystal 48 meV per atom above its competing phases of other formulas, so it is taken as level with them, which narrows the chemical potentials' range or fixes them.", "The following capture's numbers are only for information, and aren't settled, since a carrier has a wide orbital, which so small a cell confines. At a charge of −1 the defect can capture an electron from the conduction-band bottom, which frees 0.95 eV. The atoms then move, by 1.0 amu^½ Å in mass-weighted distance, and give 0.05 eV to phonons, so the emission peaks at 0.90 eV. Of that relaxation, 0.02 eV is the correction for the cell's size, mostly for the ions' polarisation beyond it. The motion and its forces are only those within the cell. They relax too little within the cell for the phonons' energy to be told from noise, but by a classical estimate the band is 0.12 eV wide at half its height at 300 K. As it came, that energy is 22 meV, for a Huang–Rhys factor of 2.4, which is only for information. The two states' parabolas cross 3.8 eV up, which is the classical barrier to capture without light. Any error in HSE06's gap passes into these energies.", "These further numbers aren't settled. By r²SCAN's own states, at 0, −1 and −2, (0/−1) lies 0.11 eV inside the valence band. A carrier in a wide orbital is counted from its band edge there, and moves with it from r²SCAN to HSE06. The energy of so spread a hole depends on the cell. At its one k-point, the perfect crystal's highest filled level lies 0.31 eV below the valence-band top.", "These numbers aren't settled, and are only for information. With the Fermi level at the valence-band top, the formation energy came out at 1.21 eV or less at a charge of 0. A bound isn't a run's energy, but that of the next charge with a weakly bound carrier added.", "With the Fermi level less than 0.41 eV below the conduction-band bottom its energy is below zero, so it would form until it had pushed the Fermi level back."]}, "run_times": {"this_property": ["Our DFT code, r²SCAN single point (8 atoms, 60 k-points): 8 s on 4 vCPUs (Intel Xeon 6975P-C).", "Our DFT code, HSE06 single point with band energies (8 atoms, 75 k-points, bands at 3 k-points): 1.8 min on 16 vCPUs (AMD EPYC).", "Our DFT code, r²SCAN single point with band energies (8 atoms, 100 k-points, bands at 4 k-points): 17 s on 4 vCPUs (Intel Xeon Platinum 8488C).", "Our DFT code, r²SCAN DFPT Γ-point phonons, permittivity and Born charges with their ground state (8 atoms, 200 k-points, further k-points of its own for the field's response): 2.2 min on 16 vCPUs (AMD EPYC).", "pydefect, finite-size charge corrections, 19 runs: 2 to 4 s each on 4 vCPUs, summing to 43 s.", "Its runs, timed or not, include those on the perfect crystal, and any on an element, but not those behind its hull of competing phases."]}}